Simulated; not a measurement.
{"formula": "CuUBr6", "space_group": "C2", "property": "refractive index and optical absorption", "method": {"name": "r²SCAN+rVV10 by independent particles, moved to HSE06's gap, without excitons, local fields, phonons or spin–orbit coupling", "program": "dft", "known_error": "We have no test on magnets, and in our tests on 54 other crystals with direct gaps over 1.2 eV, it missed the refractive index measured below the gap by 3% on average."}, "notes": ["Spin–orbit coupling, which is left out, splits a partly filled f shell, and may change the gap and this spectrum markedly.", "The onsets share the error of HSE06's gap. We have no test on such magnets, and in our tests on four magnetic dioxides of actinides HSE06 missed the measured gap by 0.3 eV on average.", "Coordinates of k are in the reciprocal axes of the conventional cell.", "The remaining notes are on the crystal's structure and ground state.", "A partly filled 5f shell has several states in r²SCAN, and a calculation can end in one that is up to 0.1 eV per atom above the lowest, with another gap and another ranking of the magnetic orders.", "The ground state's moments on uranium are the spins alone, without the orbital moments that spin–orbit coupling brings. The real moments on uranium, and their order, may be quite different, or they may vanish.", "r²SCAN puts the filled 5f levels of uranium too high and the empty ones too low, so the real gap may be much wider than r²SCAN's, as it was by 1.5 to 2 eV in our tests of three dioxides.", "r²SCAN+rVV10 can choose the wrong magnetic order, or give one to a crystal that really has none."], "caution": "The crystal's structure or ground state is in some doubt; see the notes after the results.", "values": {"refractive_index_at_long_wavelengths": 2.18, "electronic_permittivity": 4.74, "refractive_index_at_589_nm": 2.2, "refractive_index_at_589_nm_by_polarisation": {"along c": 2.3, "perpendicular to the bc plane": 2.18, "along b": 2.39}, "birefringence_at_long_wavelengths": 0.286, "birefringence_at_589_nm": 0.205, "abbe_number": null, "onset_of_direct_absorption_at_1_per_μm_eV": 1.9, "onset_above_band_gap_eV": 0.06, "onset_of_direct_absorption_at_10_per_μm_eV": 1.95, "direct_absorption_at_589_nm_per_μm": 18, "efficiency_of_an_ideal_solar_cell_0.5_μm_thick_by_direct_absorption_percent": 24.1}, "structure": {"cell": {"a": 6.654, "b": 11.816, "c": 6.425, "beta": 101.52}, "sites": [["Cu", "2a", 0, 0, 0], ["U", "2b", 0, 0.0908, 0.5], ["Br", "4c", 0.2029, 0.9236, 0.7577], ["Br", "4c", 0.2123, 0.2494, 0.7404], ["Br", "4c", 0.2168, 0.5911, 0.7501]], "relaxed_in": "r²SCAN+rVV10", "starting_structure": "a guess, made by putting other elements into another crystal's structure, and relaxing or resizing it with learned potentials"}, "ground_state": {"method": "r²SCAN+rVV10", "program": "dft", "energy_above_hull_meV_per_atom": 0, "magnetic_order": "ferromagnetic", "kind_of_order_is_decided_in_this_method": false}, "notes_on_the_results": {"notes": ["Every transition is moved up by 0.98 eV, which makes the least direct gap 1.84 eV, as in HSE06. That is also its band gap.", "The transition across r²SCAN+rVV10's least direct gap, at the zone-boundary point k = (0, 0, 0.5), is forbidden or nearly so: its Kane energy 2|p|²/m is under 0.01 eV. No transition at that point up to 3.0 eV higher has a mean Kane energy of 1 eV.", "The polarisations' onsets lie close together: their spread, from where one reaches 1 per μm to where all do, is 0.03 eV.", "Up to 9 eV, the mean ε₂, smoothed by 0.1 eV, has 6 peaks, of which the lowest in energy and the most prominent are 2.8 at 2.0 eV, 2.5 at 3.0 eV, 2.5 at 3.8 eV and 3.8 at 6.9 eV.", "Light of 589 nm lies above the direct gap, so the index there is the real part of a complex one, which we haven't tested and which can change fast with the wavelength. The mean index doesn't rise from 656 nm to 486, where it is 2.77 and 2.33, so it has no Abbe number.", "Sunlight (AM1.5G) offers 18.6 mA/cm² above the band gap of 1.84 eV, of which a film 500 nm thick on a mirror, with no reflection at its front, absorbs 17.1. With only the radiative loss of a perfect absorber with that gap, a film's efficiency would be 24.1%. That is as uncertain as the absorption near the edge.", "The shift exceeds the gap that it corrects, so the strength of the absorption near the edge is uncertain. Where that absorption is strong, the index is uncertain too, even at long wavelengths. In a magnet one shift for all transitions is crude, and those within an ion's own shell, which colour many such crystals, are missing. Local fields would lower the index and the absorption most for light polarised perpendicular to its chains. With uranium, spin–orbit coupling could lower the edge by anything from almost nothing to about 1.2 eV, and no value from this spectrum is corrected for that. If p, d or f levels of uranium form a band edge, spin–orbit coupling mixes them, which can brighten a weak or forbidden transition, though not one that parity forbids. r²SCAN+rVV10 misplaces the f levels of uranium, so the transitions from or to them are unreliable.", "The remaining notes are on the crystal's structure and ground state.", "The crystal's relaxation moved far from the starting structure.", "The magnetic order is undecided, since the lowest states are too close to rank with confidence."]}, "run_times": {"this_property": ["HSE06 single point with band energies, 2 runs (8 atoms, 30 k-points, bands at 9 k-points, spin-polarised): 4.3 to 5.8 min each on 16 vCPUs (Intel Xeon).", "PBEsol+U single point, 2 runs (8 atoms, 12 k-points, spin-polarised): 15 to 74 s each on 4 vCPUs (Intel Xeon).", "PBEsol+U search for the lowest filling of the orbitals (8 atoms, 12 k-points, spin-polarised, light settings): 1.7 min on 4 vCPUs (Intel Xeon).", "r²SCAN+rVV10 single point with independent-particle optics, 2 runs (8 atoms, 180 k-points, spin-polarised): 99 s (1 k-point for the optics, 26 empty bands) and 4.3 min (56 empty bands, k·p interpolation between the k-points) on 16 vCPUs (Intel Xeon).", "Together these used 4.5 vCPU-hours."]}}